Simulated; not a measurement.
{"formula": "CsLiMnCl4", "space_group": "P2_1/m", "property": "effective masses", "method": {"name": "r²SCAN+U+rVV10 without spin–orbit coupling or phonons, as the bare bands' conductivity masses, averaged over each edge's carriers at 300 K", "program": "The DFT code and BoltzTraP2 26.3.1"}, "notes": ["A carrier's mass is the harmonic mean over directions.", "The distance to the next band is the least at one k-point, among the states within 0.1 eV of the edge.", "The moments are held in their order, which a real crystal may have lost at 300 K. Another order, even of nearly the same energy, can halve or double a heavy mass.", "Values are capped at 50 mₑ. A heavier mass is only rough, and the interpolation's noise can make it far too light.", "These masses can depend strongly on the U, and with the same U two codes differed by a quarter in one of our tests. Real carriers in such a crystal may hop as small polarons, which are left out.", "Coordinates of k are in the reciprocal axes of the conventional cell.", "The remaining notes are on the crystal's structure and ground state.", "In our tests on five chlorides and bromides, the gap in r²SCAN with a U was up to 1.5 eV too narrow.", "r²SCAN+U+rVV10 can choose the wrong magnetic order, or give one to a crystal that really has none."], "caution": "Some of these results are doubtful; see the notes after them.", "structure": {"cell": {"a": 6.149, "b": 7.149, "c": 9.023, "beta": 105.26}, "sites": [["Cs", "2e", 0.242, 0.25, 0.4156], ["Li", "2e", 0.1682, 0.25, 0.8282], ["Mn", "2e", 0.6709, 0.25, 0.8545], ["Cl", "2e", 0.8269, 0.25, 0.629], ["Cl", "2e", 1.0194, 0.25, 0.038], ["Cl", "4f", 0.402, 0.0038, 0.7868]], "relaxed_in": "r²SCAN+U+rVV10 (U = 1.7 eV on Mn)", "starting_structure": "a calculated one from the Alexandria database"}, "values": {"electron_mass_mₑ": 3.9, "electron_masses_by_direction_mₑ": {"along b": 2.9, "at 6° from a": 3.5, "at 6° from the normal to the ab plane": 7.2}, "electron_density_of_states_mass_mₑ": 2.1, "effective_density_of_conduction_states_at_300_K_per_cm3": 7.5e+19, "conduction_bottom_at": "Γ", "distance_to_the_next_conduction_band_of_its_spin_eV": 0.05, "hole_mass_mₑ": 2.8, "hole_masses_by_direction_mₑ": {"along b": 0.97, "along a": 25, "normal to the ab plane": "over 50"}, "hole_density_of_states_mass_mₑ": 6.3, "effective_density_of_valence_states_at_300_K_per_cm3": 4e+20, "valence_top_at": "zone-boundary point k = (0, 0, 0.5)", "distance_to_the_next_valence_band_of_its_spin_eV": 0.27}, "ground_state": {"method": "r²SCAN+U+rVV10", "program": "dft", "energy_above_hull_meV_per_atom": 94, "magnetic_order": "antiferromagnetic"}, "notes_on_the_results": {"notes": ["The valence band comes within 0.02 eV of its top at Γ too.", "Holes, whose edge lies at the zone-boundary point k = (0, 0, 0.5): 0.97 mₑ along b, 24.7 along a and 2500 normal to the ab plane, with a harmonic mean of 2.79. Their band comes within 0.02 eV of that edge at Γ, where the gap counts as direct. Their density-of-states mass, with all bands and valleys, is 6.29 mₑ. At the edge's own wavevector, the next band of its spin lies 0.49 eV lower. Among the states within 0.1 eV of the edge, that vertical distance falls to about 0.27 eV."], "on_the_method": {"known_error": "We have no test on magnets or on bands as narrow as its electrons', whose masses depend strongly on the functional and the U, and whose real carriers often hop as small polarons."}}, "run_times": {"this_property": ["r²SCAN+U+rVV10 single point with band energies, 5 runs (14 atoms, 96 k-points, spin-polarised): from 23 s (bands at 48 k-points) to 88 s (bands at 320 k-points) on 16 vCPUs (Intel Xeon), summing to 5.2 min.", "BoltzTraP2, band interpolation and Boltzmann transport (14 atoms, 16 bands, 557 irreducible k-points): 6 s on 4 vCPUs (Intel Xeon).", "Together these used 84 vCPU-minutes."]}}